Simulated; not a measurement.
{"formula": "Mn(BH4)2", "space_group": "I4_1/acd", "property": "refractive index and optical absorption", "method": {"name": "r²SCAN by independent particles, moved to HSE06's gap, without excitons, local fields, phonons or spin–orbit coupling", "program": "dft", "known_error": "We have no test on magnets, and in our tests on 54 other crystals with direct gaps over 1.2 eV, it missed the refractive index measured below the gap by 3% on average."}, "notes": ["In a magnet one shift for all transitions is crude, and those within an ion's own shell, which colour many such crystals, are missing.", "The onsets share the error of HSE06's gap. We have no test on such salts of divalent manganese, and in our tests on ten ionic halides without moments, to which it gave 4 to 6 eV, HSE06 was 1.1 to 2.6 eV narrower than the measured band gap.", "Coordinates of k are in the reciprocal axes of the conventional cell.", "The remaining notes are on the crystal's structure and ground state.", "The measured crystal that matches it was made under high pressure, and may be only metastable at normal pressure.", "r²SCAN can choose the wrong magnetic order, or give one to a crystal that really has none."], "caution": "The crystal's structure or ground state is in some doubt; see the notes after the results.", "structure": {"origin_choice": 2, "cell": {"a": 7.534, "c": 12.436}, "sites": [["Mn", "8b", 0, 0.25, 0.125], ["B", "16e", 0.0352, 0, 0.25], ["H", "32g", 0.0611, 0.0038, 0.8294], ["H", "32g", 0.1197, 0.1184, 0.9954]], "relaxed_in": "r²SCAN", "starting_structure": "a measured one from the Crystallography Open Database"}, "values": {"refractive_index_at_long_wavelengths": 1.72, "electronic_permittivity": 2.95, "refractive_index_at_589_nm": 1.74, "refractive_index_at_589_nm_by_polarisation": {"across c": 1.73, "along c": 1.76}, "birefringence_at_long_wavelengths": 0.023, "birefringence_at_589_nm": 0.024, "abbe_number": 40, "onset_of_direct_absorption_at_1_per_μm_eV": 5.41, "onset_above_band_gap_eV": 0.08, "onset_of_direct_absorption_at_10_per_μm_eV": 5.53, "direct_absorption_at_589_nm_per_μm": 0, "efficiency_of_an_ideal_solar_cell_0.5_μm_thick_by_direct_absorption_percent": 0.0}, "ground_state": {"method": "r²SCAN", "program": "dft", "energy_above_hull_meV_per_atom": 2, "magnetic_order": "antiferromagnetic"}, "notes_on_the_results": {"notes": ["Every transition is moved up by 1.80 eV, which makes the least direct gap 5.35 eV, as in HSE06. That is also its band gap, to within 0.02 eV.", "The transition across r²SCAN's least direct gap, at a point near k = (0.11, 0.11, 0), is weak: its Kane energy 2|p|²/m is 0.03 eV, as a mean over polarisations (0.04 across c and 0.01 along c). That is summed over the 2 transitions within about 0.03 eV of the lowest. The first transition at that point whose mean Kane energy is 1 eV or more lies 2.45 eV higher.", "The polarisations' onsets lie close together: their spread, from where one reaches 1 per μm to where all do, is 0.07 eV.", "Up to 12 eV, the mean ε₂, smoothed by 0.1 eV, has peaks of 2.1 at 6.4 eV, 2.7 at 7.8 eV and 5.3 at 11.3 eV.", "The remaining notes are on the crystal's structure and ground state.", "Its volume ends 6% smaller than in the measured structure from which it began, which is beyond the usual error.", "Without a U, the gap in r²SCAN of a compound with moments on an open d shell can be several times too narrow."]}, "run_times": {"this_property": ["HSE06 single point with band energies (44 atoms, 16 k-points, bands at 4 k-points, spin-polarised): 48 s on 16 vCPUs (AMD EPYC).", "r²SCAN single point with independent-particle optics (44 atoms, 5×5×5 k-mesh, 173 bands, k·p interpolation between the k-points, spin-polarised): 49 s on 16 vCPUs (AMD EPYC).", "r²SCAN single point with independent-particle optics (44 atoms, 5×5×5 k-mesh, 1 k-point for the optics, 83 empty bands, spin-polarised): 36 s on 16 vCPUs (AMD EPYC).", "Together these used 35 vCPU-minutes."]}}